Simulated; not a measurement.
{"formula": "Ca3(BO3)2", "space_group": "R-3c", "property": "doping limits", "method": {"name": "r²SCAN supercells of the charged native defects, at one k-point, corrected for their size, and set against HSE06's band edges", "program": "VASP 6.6.1, with our DFT code for the band edges and the permittivity, and pydefect 0.10.1 for the correction", "known_error": "Where two crystals' limits differed by 0.75 eV or more, the one with the lower value had reached the higher measured carrier density in 26 of 26 p-type pairs, mostly against three oxides, and 36 of 47 n-type ones, and in wide gaps the limits can be too hopeful by 0.7 eV or more."}, "notes": ["The limits are from vacancies of Ca, B and O; the vacancy of a whole BO₃ ion; interstitial Ca, B and O; the antisites O on Ca, O on B, Ca on O and B on O. Net charges are in brackets, with any spin. With its electrons paired, each is taken at its usual charges, or, if it has none, at growing charges of both signs, up to one that is too great for it, and beyond 4 only as far as its ions' full charges lead. Unpaired electrons are tried where one of those states has a level for them. A listed state needn't be the defect's stable one anywhere in the gap, and at a high charge may include carriers that the host traps beside it. No molecular ion was calculated as an interstitial. The supercell has 88 atoms, and its images lie 10.7 Å apart. There, at one mean-value k-point, away from Γ, VASP relaxed 68 defect structures with PBEsol, and then, with r²SCAN, each defect's best at each charge that it held. A relaxation stops, often at its first step in the second functional, once it is predicted to gain under 4 meV more in the first or 8 meV in the second, and that gain is counted. One that runs out of steps may have up to 50 meV left. The size correction (after Kumagai and Oba) uses a static permittivity of 9.1 to 12.4 by axis.", "A limit is the Fermi level at which the first of these native defects costs nothing, and says nothing of whether a dopant dissolves or is shallow.", "The remaining notes are on the crystal's structure and ground state.", "The gap in r²SCAN is typically 20 to 30% too narrow, by our tests."], "caution": "Some of these results are doubtful; see the notes after them.", "values": {"host_band_gap_eV": 6.75, "p_type_limit_above_valence_band_eV": 0.6, "n_type_limit_below_conduction_band_eV": 1.26, "growth_for_these_limits": "the best for each doping", "are_only_lower_bounds": true}, "structure": {"cell": {"a": 8.624, "c": 11.773}, "sites": [["Ca", "18e", 0.3586, 0, 0.25], ["B", "12c", 0, 0, 0.1174], ["O", "36f", 0.0129, 0.1663, 0.385]], "relaxed_in": "r²SCAN", "starting_structure": "a measured one from the Crystallography Open Database"}, "ground_state": {"method": "r²SCAN", "program": "our DFT code", "energy_above_hull_meV_per_atom": 0, "magnetic_order": "none"}, "notes_on_the_results": {"notes": ["Aligned by the mean electrostatic potential, HSE06's valence-band top lies 0.81 eV below r²SCAN's, and its conduction-band bottom 0.28 eV above r²SCAN's, whose gap is 5.66 eV with the supercell's settings. The chemical potentials are bounded by the crystal's competing phases, calculated in our DFT code with r²SCAN at 0 K, and by O₂ at 1000 K and 1 bar, with free energies from CODATA and the NIST-JANAF tables. Any lower form of its own formula is ignored.", "p-type limit: 0.60 eV, counted from the valence-band top into the gap. With the Fermi level there, the BO₃ vacancy (3+) costs nothing. This is in the growth that favours p-type doping most, with chemical potentials, counted from the elements at 0 K, of −5.91 eV for Ca, −5.13 eV for B and −1.10 eV for O, in equilibrium with O₂ gas at 1000 K and 1 bar and solid Ca₂B₂O₅ from the Materials Project.", "In that growth, with the Fermi level at the valence-band top, the formation energies, in the order in which the donors would pin it, are −1.81 eV for the BO₃ vacancy (3+), −0.89 eV for the O vacancy (2+), 0.08 eV for interstitial B (3+), 0.63 eV for Ca on O (4+), 0.69 eV for interstitial Ca (2+), 1.23 eV for the BO₃ vacancy (2+, spin 1/2), 3.80 eV for Ca on O (3+, spin 1/2), 3.95 eV for B on O (3+), 2.98 eV for interstitial B (2+, spin 1/2), 2.09 eV for the O vacancy (+, spin 1/2), 6.07 eV for Ca on O (2+), 6.67 eV for B on O (2+, spin 1/2), 3.78 eV for O on B (+), 5.88 eV for interstitial Ca (+, spin 1/2), 9.26 eV for B on O (+) and 10.91 eV for Ca on O (+, spin 1/2). For B on O (5+) there is only a rough estimate from PBEsol, by which it would pin the Fermi level later. Around the BO₃ vacancy (3+), its 2 nearest B (at first 2.74 to 3.15 Å away) move by 0.1 to 0.6 Å inwards, and its 3 nearest Ca (at first 2.80 Å away) move about 0.25 Å outwards, counted from where the ion's middle was.", "n-type limit: 1.26 eV, counted from the conduction-band bottom into the gap. With the Fermi level there, the Ca vacancy (2−) costs nothing. This is in the growth that favours n-type doping most, with chemical potentials, counted from the elements at 0 K, of −1.54 eV for Ca, −0.30 eV for B and −4.90 eV for O, in equilibrium with solid CaO from the Materials Project and solid CaB₆ from the Materials Project.", "In that growth, with the Fermi level at the conduction-band bottom, the formation energies, in the order in which the acceptors would pin it, are −2.53 eV for the Ca vacancy (2−), −2.48 eV for the B vacancy (3−), −1.52 eV for interstitial O (2−), −2.29 eV for O on Ca (4−), −2.42 eV for O on B (5−), 0.32 eV for O on B (4−, spin 1/2), 0.43 eV for B on O (3−), 0.91 eV for B on O (4−, spin 1/2), 0.79 eV for O on Ca (3−, spin 1/2), 1.00 eV for B on O (2−, spin 1/2), 1.26 eV for the B vacancy (2−, spin 1/2), 4.29 eV for Ca on O (5−, spin 1/2), 2.66 eV for O on B (3−), 3.77 eV for Ca on O (4−), 4.52 eV for Ca on O (3−, spin 1/2), 4.12 eV for O on Ca (2−), 2.38 eV for interstitial O (−, spin 1/2), 2.76 eV for the Ca vacancy (−, spin 1/2), 5.90 eV for O on B (2−, spin 1/2), 3.01 eV for B on O (−), 6.65 eV for Ca on O (2−), 6.60 eV for Ca on O (−, spin 1/2), 8.76 eV for O on Ca (−, spin 1/2) and 9.39 eV for O on B (−). Where a defect costs more at a greater charge, by these energies it never takes that charge with the Fermi level in the gap. Around the Ca vacancy (2−), its 8 nearest O (at first 2.34 to 2.72 Å away) move by 0.1 to 0.3 Å outwards, and its 2 nearest B (at first 2.80 Å away) move about 0.05 Å outwards.", "HSE06 often falls short in a gap this wide. DD-RSH-CAM, a hybrid whose exact exchange follows the crystal's screening in r²SCAN, puts the band edges 8.8 eV apart, by our DFT code and without spin–orbit coupling. In oxides that is often 0.5 eV or more too wide. With its edges in place of HSE06's, the same defects would give a p-type limit of 2.09 eV and an n-type limit of 1.82 eV. In our tests on four oxides and nitrides, published n-type limits lay within about 0.2 eV of DD-RSH-CAM's, and three p-type ones between the two hybrids'.", "O on Ca (2+), O on Ca (+), O on B (3+) and O on B (2+) are left out, since each doesn't hold that charge here, and takes electrons from the valence band or from distant atoms. Whether a defect holds a charge was tested only in PBEsol or r²SCAN, so a state that is left out might be held with the Fermi level between r²SCAN's band edge and HSE06's. The p-type limit lies beyond r²SCAN's own band edge, so such a state could pin the Fermi level sooner.", "A self-trapped hole in the perfect crystal, which isn't counted here, costs nothing with the Fermi level 0.70 eV above the valence-band top, so by this method it pins the Fermi level there first.", "The remaining notes are on the crystal's structure and ground state.", "Learned potentials relaxed some other structures of this formula and put them higher, and DFT didn't calculate them, so one may still be lower."]}, "run_times": {"this_property": ["Our DFT code, r²SCAN single point (22 atoms, 50 k-points): 4 s on 4 vCPUs (AMD EPYC 9R45).", "Our DFT code, HSE06 single point with band energies (22 atoms, 3×3×3 k-mesh, bands at 1 k-point): 49 s on 16 vCPUs (AMD EPYC).", "Our DFT code, r²SCAN single point with band energies (22 atoms, 108 k-points, bands at 4 k-points): 10 s on 4 vCPUs (AMD EPYC).", "Our DFT code, r²SCAN DFPT Γ-point phonons, permittivity and Born charges with their ground state (22 atoms, 50 k-points, further k-points of its own for the field's response): 35 s on 16 vCPUs (AMD EPYC).", "pydefect, finite-size charge corrections, 108 runs: 2 to 4 s each on 4 vCPUs, summing to 4.2 min.", "Our DFT code, r²SCAN DFPT permittivity and Born charges with their ground state (22 atoms, 50 k-points, further k-points of its own for the field's response): 7 s on 16 vCPUs (AMD EPYC).", "Our DFT code, RPA@r²SCAN dielectric matrix at one q-point with its ground state (22 atoms, 4 k-points, 1,054 empty bands, 150 eV screening cutoff): 21 s on 16 vCPUs (AMD EPYC).", "Our DFT code, DD-RSH-CAM single point (22 atoms, 3×3×3 k-mesh): 28 s on 16 vCPUs (AMD EPYC).", "Our DFT code, DD-RSH-CAM's screened stand-in single point with band energies (22 atoms, 3×3×3 k-mesh, bands at 1 k-point): 36 s on 16 vCPUs (AMD EPYC).", "Its runs, timed or not, include those on the perfect crystal, and any on an element, but not those behind its hull of competing phases."]}}